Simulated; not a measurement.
{"formula": "V5Al2H2", "space_group": "C2/m", "property": "Bader charges", "method": {"name": "r²SCAN, with Bader's analysis of the density", "program": "our DFT code", "known_error": "In our tests on over 100 crystals, our DFT code's and VASP's mean charges of an element differed by 0.01 e in the median, and by about 0.3 e at most, in perchlorates, where our DFT code's match a calculation with all the electrons."}, "notes": ["Sites are numbered by element in the order of the structure's list, and are given only where an element's atoms differ by 0.05 e or more.", "A Bader charge is not an oxidation state: in a salt it's usually smaller, and in an alloy it also counts how the atoms share the space.", "Our own script averages the atoms' charges, and gives any maximum of the density on a bond between two like atoms of a non-metal or metalloid to those atoms.", "Electrons between the atoms, as in an electride, count as an atom's unless the density has a maximum there.", "The remaining notes are on the crystal's structure and ground state.", "r²SCAN can give a metal moments that are too large, or that the real one lacks, and can choose the wrong order."], "structure": {"cell": {"a": 9.348, "b": 3.171, "c": 7.069, "beta": 96.31}, "sites": [["V", "2a", 0, 0, 0], ["V", "4i", 0.1551, 0, 0.4268], ["V", "4i", 0.2999, 0, 0.848], ["Al", "4i", 0.429, 0, 0.2931], ["H", "4i", 0.1865, 0, 0.0365]], "relaxed_in": "r²SCAN", "starting_structure": "a calculated one from the Alexandria database"}, "values": {"mean_charges_e": {"V": 0.32, "Al": -0.08, "H": -0.71}, "charges_of_unlike_sites_e": {"V1": 0.46, "V2": 0.1, "V3": 0.46}, "mean_basin_volumes_Å3": {"V": 12.9, "Al": 15.2, "H": 4.5}}, "ground_state": {"method": "r²SCAN", "program": "our DFT code", "energy_above_hull_meV_per_atom": 56, "magnetic_order": "antiferromagnetic"}, "run_times": {"this_property": ["Our DFT code, r²SCAN single point with Bader charges (18 atoms, 480 k-points, spin-polarised): 42 s on 16 vCPUs (AMD EPYC)."]}}